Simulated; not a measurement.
{"formula": "LiTiMoO4", "space_group": "Cmcm", "property": "effective masses", "method": {"name": "r²SCAN+U without spin–orbit coupling or phonons, as the bare bands' conductivity masses, averaged over each edge's carriers at 300 K", "program": "Our DFT code and BoltzTraP2 26.3.1"}, "notes": ["A carrier's mass is the harmonic mean over directions.", "The distance to the next band is the least at one k-point, among the states within 0.1 eV of the edge.", "The moments are held in their order, which a real crystal may have lost at 300 K. Another order, even of nearly the same energy, can halve or double a heavy mass.", "These masses can depend strongly on the U, and with the same U two codes differed by a quarter in one of our tests. Real carriers in such a crystal may hop as small polarons, which are left out.", "The remaining notes are on the crystal's structure and ground state.", "In r²SCAN+U, our DFT code puts Mo₂O₃, of which our lists have no measured sample, 0.2 eV per Mo below a mixture of Mo and MoO₂, with the metal at its fitted energy. VASP, whose U acts on other orbitals, puts it 0.1 eV above. So the energy of a reaction in which trivalent Mo changes its valence is unsure by a few tenths of an eV per Mo, which can bear on the energy above the hull.", "The gap in r²SCAN+U may be too narrow, but a U on Mo or W can also open a gap in a crystal that is really a metal.", "r²SCAN+U can choose the wrong magnetic order, or give one to a crystal that really has none."], "caution": "Some of these results are doubtful; see the notes after them.", "structure": {"cell": {"a": 5.828, "b": 8.914, "c": 6.231}, "sites": [["Li", "4c", 0, 0.3401, 0.25], ["Ti", "4c", 0, 0.6508, 0.25], ["Mo", "4a", 0, 0, 0], ["O", "8f", 0, 0.2358, 0.5155], ["O", "8g", 0.2444, 0.512, 0.25]], "relaxed_in": "r²SCAN+U (U = 1.4 eV on Ti and 2.7 eV on Mo)", "starting_structure": "a calculated one from the Alexandria database"}, "values": {"electron_mass_mₑ": 3.9, "electron_masses_by_direction_mₑ": {"along b": 2.8, "along a": 3.0, "along c": 12}, "electron_density_of_states_mass_mₑ": 5.6, "effective_density_of_conduction_states_at_300_K_per_cm3": 3.3e+20, "distance_to_the_next_conduction_band_of_its_spin_eV": 0.0, "hole_mass_mₑ": 4.6, "hole_masses_by_direction_mₑ": {"along b": 4.1, "along c": 4.8, "along a": 5.0}, "hole_density_of_states_mass_mₑ": 6.7, "effective_density_of_valence_states_at_300_K_per_cm3": 4.4e+20, "distance_to_the_next_valence_band_of_its_spin_eV": 0.0}, "ground_state": {"method": "r²SCAN+U", "program": "our DFT code", "energy_above_hull_meV_per_atom": 46, "magnetic_order": "antiferromagnetic"}, "notes_on_the_results": {"notes": ["Two bands of one spin meet at the valence top, to within 5 meV.", "The magnetic cell is twice as large as the crystal's primitive cell. That folds the bands, so the next band can be the same one, brought from another wavevector.", "The remaining notes are on the crystal's structure and ground state.", "A U works against bonds between atoms of Mo or W, and favours moments in their place. In this crystal, atoms of Mo or W have moments, and their polyhedra share edges or faces. Not all such neighbours really bond. But if these do, their moments, their couplings and the gap may be false, and a form with shorter bonds may be more stable. An oxide may also seem much more stable than it is: of 36 with such moments, the U lowered the energy above the hull in 28, and by over 100 meV per atom in 11."], "on_the_method": {"known_error": "We have no test on magnets or on bands as narrow as its electrons' and holes', whose masses depend strongly on the functional and the U, and whose real carriers often hop as small polarons."}}, "run_times": {"this_property": ["Our DFT code, r²SCAN+U single point with band energies, 6 runs (28 atoms, 120 k-points, spin-polarised): from 18 s (bands at 42 k-points) to 2.1 min (bands at 320 k-points) on 16 vCPUs, summing to 6.6 min.", "BoltzTraP2, band interpolation and Boltzmann transport (28 atoms, 28 bands, 505 irreducible k-points): 8 s on 4 vCPUs (AMD EPYC).", "Together these used 1.8 vCPU-hours."]}}